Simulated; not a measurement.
{"formula": "Mg4Pt5Sb4", "space_group": "R3m", "property": "plasma frequency and Fermi velocity", "method": {"name": "r²SCAN", "program": "The DFT code and BoltzTraP2 26.3.1", "known_error": "In our tests on 28 metals, its plasma frequencies missed the measured ones by 13% in the median and were mostly too high, most of all in the magnets Fe and FeSn, at 1.7 and 2.6 times the measured."}, "notes": ["BoltzTraP2 interpolated the bands from 264 irreducible k-points. The sums over the Fermi surface are at 300 K, without spin–orbit coupling. The plasma frequency is Drude's, unscreened. All electrons are taken to have one mean free path λ, which isn't calculated. Correlations that make electrons heavier are left out."], "structure": {"cell": {"a": 4.497, "c": 44.091}, "sites": [["Mg", "3a", 0, 0, 0], ["Mg", "3a", 0, 0, 0.2449], ["Mg", "3a", 0, 0, 0.4954], ["Mg", "3a", 0, 0, 0.747], ["Pt", "3a", 0, 0, 0.0604], ["Pt", "3a", 0, 0, 0.3133], ["Pt", "3a", 0, 0, 0.5588], ["Pt", "3a", 0, 0, 0.8083], ["Pt", "3a", 0, 0, 0.9327], ["Sb", "3a", 0, 0, 0.1222], ["Sb", "3a", 0, 0, 0.374], ["Sb", "3a", 0, 0, 0.6236], ["Sb", "3a", 0, 0, 0.8694]], "relaxed_in": "r²SCAN", "starting_structure": "a calculated one from the Open Quantum Materials Database"}, "values": {"plasma_frequency_eV": 4.0, "rms_fermi_velocity_1e5_m_per_s": 5.7, "resistivity_times_mean_free_path_1e-16_ohm_m2": 18.4, "lowest_plasma_frequency_eV": 2.98, "highest_plasma_frequency_eV": 4.42, "resistivity_times_mean_free_path_along_best_axis_1e-16_ohm_m2": 15.2, "resistivity_times_mean_free_path_along_worst_axis_1e-16_ohm_m2": 31.6}, "ground_state": {"method": "r²SCAN", "program": "dft", "energy_above_hull_meV_per_atom": 73, "magnetic_order": "none"}, "notes_on_the_results": {"notes": ["The plasma frequency is 4.42 eV in the ab plane and 2.98 along c, with a root mean square of 4.00. On their own k-mesh, these sums have 0.37 states per eV and atom at the Fermi level.", "The resistivity times λ is 15.2 × 10⁻¹⁶ Ω m² in the ab plane and 31.6 along c, with a harmonic mean of 18.4."]}, "run_times": {"this_property": ["r²SCAN single point with band energies, 5 runs (13 atoms, 196 k-points): from 14 s (bands at 48 k-points) to 48 s (bands at 320 k-points) on 16 vCPUs (Intel Xeon), summing to 2.9 min.", "BoltzTraP2, band interpolation and Boltzmann transport, 3 runs (13 atoms, 9 bands): from 5 s (48 irreducible k-points) to 7 s (264 irreducible k-points) on 4 vCPUs (AMD EPYC), summing to 17 s.", "Together these used 48 vCPU-minutes."]}}